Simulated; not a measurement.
{"formula": "PbF2", "space_group": "Fm-3m", "property": "sound speeds, the Debye temperature, and rough estimates of the thermal conductivity", "method": {"name": "Christoffel's equation for sound, starting from the crystal as relaxed in OFR2", "program": "VASP 6.6.1", "run_in": "OFR2", "by_quantity": ["Debye temperature, longitudinal speed of sound, transverse speed of sound: OFR2, from the elastic constants"], "in_general": "The elastic constants, from strained cells in the ground state's own method, give the speeds and the Debye temperature. Cahill's model gives the conductivity of a glass, and Slack's formula a rough one for the crystal, with no scattering calculated and the anharmonicity guessed from Poisson's ratio. In our test on 51 measured crystals, with r²SCAN's elastic constants, Slack's was typically off by a factor of 2.6, either way. The ground state's own program gives the stresses. Our own scripts fit the elastic constants to them, and apply the published formulas."}, "structure": {"cell": {"a": 5.887}, "sites": [["Pb", "4a", 0, 0, 0], ["F", "8c", 0.25, 0.25, 0.25]], "relaxed_in": "OFR2", "starting_structure": "a measured one from the Crystallography Open Database"}, "values": {"longitudinal_sound_speed_of_a_polycrystal_in_km/s": 3.71, "shear_sound_speed_of_a_polycrystal_in_km/s": 1.71, "Debye_mean_of_the_sound_speeds_in_km/s": 1.92, "highest_sound_speed_in_any_direction_in_km/s": 3.77, "lowest_sound_speed_in_any_direction_in_km/s": 1.64, "acoustic_impedance_of_a_polycrystal_in_MRayl": 29.6, "Debye_temperature_from_the_elastic_constants_in_K": 223, "least_lattice_thermal_conductivity_at_300_K_by_Cahill's_model_in_W/(m_K)": 0.57, "lattice_thermal_conductivity_at_300_K_by_Slack's_formula_in_W/(m_K)": 2.1}, "notes_on_the_results": {"notes": ["Sound, from the elastic constants by VASP's OFR2: in a polycrystal 3.71 km/s lengthwise and 1.71 in shear, from a bulk modulus of 78.7 GPa, a shear modulus of 23.3 GPa and a density of 7.98 g/cm³. Its acoustic impedance is 29.6 MRayl.", "The three waves' speeds in km/s are 3.77, 1.64 and 1.64 along a. Over all directions they range from 1.64 to 3.77.", "Debye temperature: 223 K, from a mean speed of 1.92 km/s, which is over the single crystal's directions and weights the slowest waves most.", "Cahill's model gives 0.57 W/(m K) at 300 K for the conductivity that its lattice would have as a glass, which is roughly the least that it could have.", "Slack's formula gives 2.1 W/(m K) at 300 K, for 3 atoms in the primitive cell and a Grüneisen parameter of 2.27, which is only guessed from Poisson's ratio, 0.37. No scattering of phonons was calculated."]}, "run_times": {"this_calculation": ["The learned potential PET-OMat, finite-difference Hessian to precondition DFT's relaxation, 2 runs (3 atoms): 9 s each on 4 vCPUs (AMD EPYC).", "VASP, OFR2 relaxation in a fixed cell for the elastic constants, 2 runs (3 atoms, 7×7×7 k-mesh, 3 steps): 74 to 88 s each on 4 vCPUs (Intel Xeon).", "Together these used 12 vCPU-minutes."]}}